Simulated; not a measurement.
{"material": "amorphous SiO₂/largely crystalline HfO₂ with an oxide layer of 75% Dy and 25% Ce", "family": "dipole layers between amorphous silica and largely crystalline hafnia", "design": {"dopant": "Ce", "codopant": "Dy", "share": 75}, "added_cations_1e14_per_cm2": {"Ce": 1.81, "Dy": 5.44}, "method": "Learned potentials made this structure. NEP89 quenched the two films, and PET-MAD relaxed them, and then, with every mass set to 25 u, melted the middle of the stack at 5000 K, held it at 3200 K for 4.5 ps, cooled it to 1400 K in 9 ps and then to 100 K, and relaxed it. r²SCAN in our DFT code at 500 eV (PAW, Γ point, dipole correction) then relaxed it for up to 12 steps, towards 0.12 eV/Å. Atoms tagged 0 stayed where the potentials put them, and those tagged 2 moved as one body. The undoped stacks' and crystalline oxides' values were calculated beforehand in our DFT code, with the same PAW files. A threshold shift is the vacuum step of a blank, which is the same stack with a layer of HfO₂, less this stack's. The learned potential is poor for open 4f shells, so it melted Y in place of Dy, and only the DFT relaxation tells the two apart. There Dy is trivalent, with its 4f electrons held in the core, so their levels are left out of the gap.", "check_against_measurements": "This method missed its check: for six elements, differences between mean shifts were 0.32 V off, where 0.25 was allowed and predicting no change gives 0.44. That supports a large change's direction, and not its size. The other quantities are unchecked. No measured shift was compared for Ce. Measured with Dy alone, in other stacks: about −0.25 V from a 1 nm cap, of which an unknown share reached the interface (Van Elshocht et al., Journal of Vacuum Science and Technology B 27, 209, 2009).", "limits": "There is no silicon channel, gate metal or fixed charge, and the layer was put at the interface by hand. The potentials have no explicit long-range electrostatics. PET-MAD's energies favour large dipoles more than r²SCAN's do, so it probably exaggerates differences between layers. The slab's free faces can set its gap. The melt's height is fixed by an assumed volume for each oxide, which the added thickness mostly repeats.", "note": "This is one small glass. Its step scatters from glass to glass by 0.6 to 1.2 V, depending on the layer, so only the mean of many is a prediction. A state's shares are as our DFT code divides it among the atoms, and another division would give other shares.", "caution": "Some of these results are doubtful; see the notes after them.", "zero_of_the_shifts": "The blank only adds HfO₂ to HfO₂, which should shift nothing, yet its vacuum step lies 0.26 ± 0.05 V from that of the stack with no layer, for an unknown cause. So the zero of these shifts is unsure by about that much, and those from the blank were mostly more negative than the measured ones.", "threshold_shift_of_all_cells_V": {"mean": -0.515, "standard_error": 0.065, "cells": 123, "mean_from_the_stack_with_no_layer": -0.246}, "r2SCAN": {"vacuum_step_hafnia_less_silica_eV": -0.884, "slab_gap_eV": 1.58, "highest_filled_state_shares": {"O": 0.96, "Si": 0.0, "Hf": 0.04, "Ce": 0.0, "Dy": 0.0}, "lowest_empty_state_shares": {"O": 0.04, "Si": 0.0, "Hf": 0.0, "Ce": 0.96, "Dy": 0.0}, "threshold_shift_V": -0.709, "largest_force_left_eV_per_angstrom": 0.073, "dopants": {"Ce": {"effective_coordination_number": 4.88, "oxygen_bond_angstrom": 2.247, "share_of_its_oxygens_on_Si": 0.4, "share_of_its_oxygens_on_Hf": 0.6}, "Dy": {"effective_coordination_number": 4.94, "oxygen_bond_angstrom": 2.235, "share_of_its_oxygens_on_Si": 0.3, "share_of_its_oxygens_on_Hf": 0.63}}, "Si_O_Si_bridges": 44, "oxygens_on_one_Si": 8, "O_O_bonds": 0}, "structure_from_the_learned_potentials": {"cell_angstrom": [10.5, 10.5, 29.0], "elements": "O O O Si O O Si O O Si Si Si O O Si Si O Si O Si O Si Si Si O O Si O Si O O O Si Si O O Si O O Si O O Si O O O O O O O O O O Si O Si Si O O Si O O O O O O O O Si O O O O O O O Hf Hf Hf Hf Hf Hf O Hf O Hf O O O O Hf O Hf O O O Hf O O Hf O O O O O O Hf Hf O O O O Hf Hf O O O O O O O O O O Hf O O O O O Hf Hf Hf Hf O Hf O Hf O O O O O Hf O Ce O O O O O O O O O Dy Dy Dy O Dy O Ce Dy O Dy", "tags": "100100001000001110111101111100100010100001000010111100110001100001110101211222212111111212221122221122111111212121212111212221212211222212121221111111111111111111111", "positions_angstrom": [[9.096, 5.172, 14.199], [1.394, 6.51, 7.31], [8.62, 4.161, 5.053], [0.533, 6.375, 10.818], [8.257, 10.079, 8.592], [5.277, 7.773, 5.524], [3.845, 8.242, 6.092], [9.301, 0.424, 6.491], [5.041, 8.255, 10.086], [4.896, 7.31, 8.803], [1.675, 0.043, 8.678], [8.517, 4.153, 8.18], [9.757, 8.275, 7.224], [2.667, 0.768, 7.641], [8.435, 10.11, 10.208], [7.16, 2.333, 10.919], [5.863, 2.109, 11.913], [6.628, 7.547, 6.378], [4.392, 5.94, 9.576], [1.79, 0.791, 11.754], [4.054, 2.277, 9.813], [9.089, 10.244, 14.634], [4.367, 3.67, 6.095], [5.744, 9.28, 11.092], [9.888, 9.644, 10.779], [10.106, 5.106, 11.276], [8.468, 5.016, 11.082], [0.277, 7.472, 12.012], [2.022, 5.938, 5.927], [6.277, 7.185, 7.945], [5.481, 9.27, 12.681], [3.202, 4.806, 5.961], [3.911, 0.792, 6.63], [8.727, 9.536, 7.142], [6.541, 2.626, 9.438], [3.847, 7.892, 7.696], [0.086, 9.077, 12.138], [3.892, 2.138, 5.672], [4.679, 3.568, 7.685], [0.535, 7.675, 8.03], [0.061, 2.708, 6.221], [8.072, 3.501, 11.628], [7.195, 4.681, 5.723], [7.486, 8.92, 6.31], [1.434, 8.998, 8.274], [0.747, 5.16, 5.21], [7.803, 9.334, 15.111], [3.81, 9.864, 5.85], [0.018, 7.053, 9.441], [8.146, 1.079, 10.802], [8.464, 1.097, 13.972], [3.308, 1.282, 12.219], [7.202, 4.192, 7.261], [10.064, 4.243, 5.872], [7.695, 6.205, 11.77], [3.63, 5.662, 11.022], [5.148, 2.332, 8.613], [7.341, 6.294, 5.662], [0.371, 0.977, 8.477], [4.506, 1.509, 11.158], [2.072, 0.276, 10.217], [2.702, 7.331, 5.338], [9.688, 4.899, 7.324], [8.979, 2.593, 8.297], [5.714, 4.137, 5.245], [2.051, 5.957, 10.677], [3.705, 4.186, 11.704], [8.208, 4.966, 9.503], [9.943, 1.676, 7.346], [4.049, 6.559, 12.304], [5.21, 1.019, 7.626], [1.464, 9.833, 12.486], [9.974, 0.869, 23.947], [2.907, 7.293, 19.205], [8.341, 1.524, 18.675], [1.225, 3.262, 21.932], [2.977, 4.68, 22.413], [1.225, 2.017, 23.519], [8.23, 7.262, 23.522], [5.195, 2.924, 16.54], [6.477, 4.681, 22.412], [8.131, 3.136, 19.867], [6.421, 7.075, 14.772], [8.324, 8.356, 19.802], [7.787, 9.372, 18.03], [1.49, 2.928, 16.479], [6.584, 7.177, 19.795], [8.236, 8.511, 21.94], [8.184, 4.447, 18.42], [1.226, 5.79, 22.132], [9.978, 9.926, 22.425], [1.228, 8.512, 21.939], [2.977, 0.511, 18.46], [4.981, 2.433, 14.586], [9.981, 8.558, 23.902], [2.976, 8.56, 23.895], [8.226, 2.015, 23.517], [2.974, 3.312, 23.888], [2.999, 4.477, 20.325], [6.534, 5.631, 18.447], [9.975, 3.311, 23.893], [4.725, 0.542, 22.129], [6.442, 1.184, 16.501], [6.362, 1.976, 20.139], [6.493, 9.718, 20.28], [1.528, 4.446, 17.895], [4.679, 8.333, 19.689], [6.628, 8.201, 16.482], [4.728, 5.794, 22.124], [3.401, 3.855, 16.174], [6.474, 3.311, 23.883], [9.893, 9.768, 20.224], [2.974, 9.928, 22.422], [6.482, 0.57, 18.669], [2.981, 6.117, 23.941], [6.45, 4.478, 20.285], [8.228, 0.538, 22.133], [9.992, 4.008, 20.317], [10.047, 3.018, 15.852], [1.391, 9.66, 18.278], [2.976, 0.872, 23.944], [4.812, 4.478, 18.28], [1.224, 0.54, 22.134], [4.723, 3.268, 21.929], [6.476, 9.929, 22.421], [0.752, 1.997, 18.347], [6.478, 6.118, 23.94], [3.036, 9.636, 20.315], [8.232, 3.262, 21.931], [8.229, 5.791, 22.129], [1.219, 8.374, 19.791], [4.633, 3.167, 19.875], [4.724, 2.018, 23.513], [4.729, 7.264, 23.519], [9.977, 6.116, 23.945], [9.978, 4.677, 22.417], [4.784, 1.838, 18.262], [1.228, 7.263, 23.524], [4.719, 9.802, 18.331], [6.479, 8.56, 23.893], [10.018, 7.344, 19.443], [4.727, 8.516, 21.937], [6.474, 0.871, 23.942], [1.326, 3.428, 19.71], [7.353, 9.123, 10.887], [3.464, 4.307, 13.901], [5.163, 0.172, 10.523], [2.631, 1.298, 16.672], [9.578, 9.159, 13.42], [3.344, 6.231, 15.142], [2.88, 1.974, 19.865], [1.592, 3.489, 14.341], [0.656, 1.821, 12.142], [7.813, 6.699, 17.131], [10.144, 10.451, 15.786], [4.48, 7.756, 14.021], [10.005, 3.043, 13.586], [3.274, 5.844, 17.368], [6.545, 4.306, 16.363], [8.251, 7.046, 13.605], [5.148, 9.379, 15.453], [6.083, 0.535, 14.476], [9.967, 0.262, 17.919], [5.187, 7.17, 17.653], [8.649, 4.676, 16.279]]}, "structure_after_r2SCAN": {"cell_angstrom": [10.5, 10.5, 29.0], "elements": "O O O Si O O Si O O Si Si Si O O Si Si O Si O Si O Si Si Si O O Si O Si O O O Si Si O O Si O O Si O O Si O O O O O O O O O O Si O Si Si O O Si O O O O O O O O Si O O O O O O O Hf Hf Hf Hf Hf Hf O Hf O Hf O O O O Hf O Hf O O O Hf O O Hf O O O O O O Hf Hf O O O O Hf Hf O O O O O O O O O O Hf O O O O O Hf Hf Hf Hf O Hf O Hf O O O O O Hf O Ce O O O O O O O O O Dy Dy Dy O Dy O Ce Dy O Dy", "tags": "100100001000001110111101111100100010100001000010111100110001100001110101211222212111111212221122221122111111212121212111212221212211222212121221111111111111111111111", "positions_angstrom": [[9.088, 5.186, 14.088], [1.394, 6.51, 7.31], [8.62, 4.161, 5.053], [0.53, 6.346, 10.788], [8.257, 10.079, 8.592], [5.277, 7.773, 5.524], [3.845, 8.242, 6.092], [9.301, 0.424, 6.491], [5.021, 8.254, 10.082], [4.896, 7.31, 8.803], [1.675, 0.043, 8.678], [8.517, 4.153, 8.18], [9.757, 8.275, 7.224], [2.667, 0.768, 7.641], [8.445, 10.099, 10.202], [7.171, 2.319, 10.9], [5.873, 2.08, 11.891], [6.628, 7.547, 6.378], [4.397, 5.931, 9.548], [1.816, 0.74, 11.74], [4.045, 2.273, 9.8], [9.048, 10.245, 14.508], [4.367, 3.67, 6.095], [5.747, 9.295, 11.044], [9.907, 9.615, 10.734], [10.1, 5.08, 11.247], [8.458, 5.019, 11.071], [0.315, 7.44, 11.985], [2.022, 5.938, 5.927], [6.277, 7.185, 7.945], [5.416, 9.298, 12.614], [3.202, 4.806, 5.961], [3.911, 0.792, 6.63], [8.727, 9.536, 7.142], [6.542, 2.633, 9.43], [3.847, 7.892, 7.696], [0.093, 9.04, 12.095], [3.892, 2.138, 5.672], [4.679, 3.568, 7.685], [0.535, 7.675, 8.03], [0.061, 2.708, 6.221], [8.063, 3.502, 11.612], [7.195, 4.681, 5.723], [7.486, 8.92, 6.31], [1.434, 8.998, 8.274], [0.747, 5.16, 5.21], [7.745, 9.353, 14.97], [3.81, 9.864, 5.85], [0.006, 7.034, 9.424], [8.168, 1.075, 10.786], [8.461, 1.104, 13.836], [3.343, 1.208, 12.2], [7.202, 4.192, 7.261], [10.064, 4.243, 5.872], [7.685, 6.218, 11.735], [3.621, 5.63, 10.972], [5.148, 2.332, 8.613], [7.341, 6.294, 5.662], [0.371, 0.977, 8.477], [4.516, 1.49, 11.126], [2.101, 0.238, 10.206], [2.702, 7.331, 5.338], [9.688, 4.899, 7.324], [8.979, 2.593, 8.297], [5.714, 4.137, 5.245], [2.045, 5.921, 10.629], [3.692, 4.145, 11.634], [8.194, 4.968, 9.494], [9.943, 1.676, 7.346], [4.027, 6.505, 12.271], [5.21, 1.019, 7.626], [1.473, 9.786, 12.465], [9.976, 0.86, 23.747], [2.897, 7.288, 19.04], [8.349, 1.552, 18.489], [1.226, 3.253, 21.731], [2.979, 4.67, 22.212], [1.226, 2.008, 23.319], [8.232, 7.252, 23.322], [5.227, 2.954, 16.393], [6.478, 4.672, 22.212], [8.133, 3.157, 19.681], [6.304, 7.112, 14.643], [8.331, 8.358, 19.616], [7.782, 9.391, 17.851], [1.504, 2.894, 16.291], [6.606, 7.189, 19.605], [8.238, 8.502, 21.74], [8.213, 4.521, 18.283], [1.228, 5.781, 21.932], [9.979, 9.917, 22.225], [1.23, 8.502, 21.739], [2.968, 0.509, 18.262], [4.976, 2.489, 14.44], [9.982, 8.549, 23.702], [2.978, 8.551, 23.695], [8.228, 2.006, 23.317], [2.976, 3.303, 23.687], [2.998, 4.476, 20.099], [6.538, 5.649, 18.263], [9.977, 3.302, 23.692], [4.727, 0.532, 21.928], [6.445, 1.217, 16.323], [6.367, 1.983, 19.958], [6.487, 9.724, 20.088], [1.48, 4.418, 17.698], [4.679, 8.341, 19.508], [6.572, 8.25, 16.369], [4.73, 5.785, 21.924], [3.406, 3.855, 16.03], [6.475, 3.302, 23.683], [9.895, 9.774, 20.019], [2.976, 9.919, 22.221], [6.488, 0.59, 18.505], [2.983, 6.108, 23.74], [6.437, 4.487, 20.083], [8.23, 0.529, 21.933], [10.003, 3.978, 20.116], [10.044, 2.978, 15.696], [1.396, 9.646, 18.081], [2.977, 0.862, 23.743], [4.836, 4.472, 18.073], [1.225, 0.53, 21.934], [4.725, 3.258, 21.729], [6.477, 9.92, 22.221], [0.805, 1.939, 18.163], [6.479, 6.108, 23.74], [3.039, 9.638, 20.108], [8.233, 3.253, 21.731], [8.23, 5.782, 21.928], [1.222, 8.372, 19.599], [4.635, 3.167, 19.688], [4.726, 2.008, 23.313], [4.731, 7.255, 23.319], [9.978, 6.107, 23.745], [9.979, 4.668, 22.217], [4.783, 1.84, 18.082], [1.229, 7.254, 23.323], [4.737, 9.798, 18.136], [6.48, 8.55, 23.692], [10.02, 7.347, 19.254], [4.729, 8.507, 21.736], [6.475, 0.862, 23.741], [1.334, 3.4, 19.521], [7.356, 9.117, 10.88], [3.477, 4.347, 13.816], [5.203, 0.187, 10.441], [2.658, 1.274, 16.456], [9.542, 9.126, 13.334], [3.27, 6.26, 15.066], [2.896, 1.962, 19.683], [1.584, 3.508, 14.201], [0.681, 1.772, 12.101], [7.795, 6.735, 16.907], [10.127, 10.42, 15.64], [4.377, 7.804, 13.961], [9.983, 3.028, 13.476], [3.233, 5.822, 17.258], [6.617, 4.292, 16.195], [8.188, 7.059, 13.584], [5.108, 9.428, 15.334], [6.049, 0.564, 14.32], [9.96, 0.244, 17.767], [5.164, 7.17, 17.507], [8.727, 4.684, 16.176]]}, "notes_on_the_results": {"known_limit": "Where our DFT code holds a lanthanide's 4f shell in the core, it uses pslibrary's PAW files with an added f projector. That projector was set by agreement with VASP, so a repeat in VASP isn't wholly independent. "}, "run_times": ["melt and quench of 2 cells with the learned potential PET-MAD, 64 runs (165 atoms): 2,135 to 6,013 s each on 4 vCPUs (AMD EPYC, Intel Xeon).", "r²SCAN relaxation in our DFT code, 128 runs (165 atoms): 300 to 4,334 s each on 16 vCPUs (AMD EPYC, Intel Xeon).", "HSE06 single point in our DFT code, 4 runs (165 atoms): 596 to 1,143 s each on 16 vCPUs (AMD EPYC, Intel Xeon)."]}